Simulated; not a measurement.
{"fragment": "H", "formula": "H", "covered_by": "H*, 21 in the cell, or 10.3 a nm²", "face": "Al₃Sc(111)", "about": "Part of a network of reactions for the thermal atomic layer deposition of Al3Sc on itself. The slab was cut from the crystal at rev-vdW-DF2's lattice (a = 4.094 Å), and is 7.3 Å thick, with its lowest 50% of atoms held and Al and Sc outermost. In rev-vdW-DF2 it had the lowest surface energy of 9 endings of 5 low-index faces that aren't polar, each in its smallest cell, at chemical potentials midway between those of the film's equilibria with its two neighbouring solids. In rev-vdW-DF2's tests of this slab with Cl, CO and an adatom, a finer k-mesh than the energies' moved an energy of adsorption by up to 0.03 eV (2.3%), a wider cell (where the site was the same) by 0.04 eV (2.8%), and more held layers by 0.11 eV (7.6%), where the percentages are of those energies' mean size.", "method": "Plane-wave PAW DFT in our DFT code. rev-vdW-DF2 made the structures and vibrations, from starts that learned potentials proposed, and r²SCAN+rVV10, optB88-vdW and RPBE are single points on those structures. optB88-vdW is close kin to rev-vdW-DF2, so their agreement shows little. RPBE has no dispersion, so it binds large fragments too weakly, to the slab and to each other. A star marks what is adsorbed. Energies are electronic, with no zero-point energy unless they say so. PET-MAD ran with D3 dispersion. The slab is Al84Sc28, with its lowest 56 atoms held, in a cell of 2.03 nm² by 22.5 Å, with a dipole correction. Its k-mesh is 2×2 shifted for structures and 2×2 shifted for energies, which are extrapolated from a Gaussian smearing of 0.2 eV. Each energy had a search for lower electronic states. rev-vdW-DF2's also tested for a magnet, and the other methods have spin only where it found one. In a bond or a structure the slab's atoms are marked (s) and the layer's (l), and z is from the slab's highest atom under the layer alone. Atoms count as bonded within 1.22 times the sum of their covalent radii plus 0.1 Å, and hollows of different stacking aren't told apart. Wavenumbers are with the slab held still, so by the reduced mass the stretch of a bond to one of its atoms is too low, by up to about half where that atom is much the lighter. The layer is held still too, so the stretch of a heavy atom's bond to one of its light atoms can be several times too low. The layer's copies are spectators, and whatever the equation names is added to them. Every structure has that same count, which stay whole on the slab but are arranged anew, and its energy is taken against the layer alone, as its own search arranged it, which needn't be the lowest way. What is added can squeeze the spectators into the rest of a small cell, which can cost more than on a wide face at this coverage. Only a metal atom that is added, bare or in a complex, may bond to spectators, and not if one of its ligands is their like. Any other bond to one counts as another species, and so as another step. Whether such a layer would form, or last at a process's temperature, isn't tested here.", "the_layer_alone_in_rev-vdW-DF2": {"copies_by_their_bonds": {"H to 2 Al and 1 Sc": 21}}, "known_errors": ["Against 9 binding energies of H, O and small molecules on Ru, Rh and Ir, derived from measurements, the mean absolute error was 0.33 eV (29% of the mean size) in rev-vdW-DF2, 0.49 (43%) in r²SCAN+rVV10, 0.33 (29%) in optB88-vdW and 0.29 (25%) in RPBE. In rev-vdW-DF2, all of them were too strong. RPBE's error is mostly that of NH₃ and two alkanes, which it binds too weakly or not at all. In rev-vdW-DF2, 7 differences between them of over 0.2 eV (0.61 on average) were 25% off, and 100% had the right sign. So rev-vdW-DF2 missed our pass mark (0.2 eV and 25%, with differences under 50% off and 85% right in sign). Trends between faces are barely tested. No measured case had a halogen, a precursor or a large ligand, or was on Mo or a compound.", "That check is of clean faces. Among spectators only two values were checked, water's binding among O on Ru and CO's barrier to burning among O on Rh (with 0.44 of a layer, against the measured 0.5), and the mean absolute error was 0.18 eV (20% of the mean size) in rev-vdW-DF2, 0.33 (37%) in r²SCAN+rVV10, 0.18 (21%) in optB88-vdW and 0.27 (30%) in RPBE. These are too few for a pass.", "A lower arrangement may exist. A fragment that is no step's reactant has seldom had such a start.", "Of 161 random states and tops on covered faces, a search twice as long from another seed found one lower by over 0.1 eV for 29 (18%), by 1.12 eV at most, and only a higher one for 25. It found one for 1 of the 2 that had none.", "In 14 random cases with no spin in the narrower cells, VASP's r²SCAN+rVV10 gave the saddles' heights over their two ends within 0.008 eV of this program's on average (1.0% of their mean size), and 0.04 eV at worst."], "search": "The learned potential PET-MAD relaxed 70 starts, and then 32 changes to the lowest. Another learned potential relaxed the lowest again. DFT relaxed 4 of the proposed structures.", "reaction": "0.5 H2(g) → H*", "its_energy_eV": {"covered": {"rev-vdW-DF2": -0.07, "r²SCAN+rVV10": -0.08, "optB88-vdW": -0.11, "RPBE": 0.09, "range": "0.20 eV, of values near zero (0.04 eV without RPBE)", "signs": "differ, but only by RPBE's"}, "clean": {"rev-vdW-DF2": -0.43, "r²SCAN+rVV10": -0.51, "optB88-vdW": -0.43, "RPBE": -0.3}}, "rise_from_the_clean_face_eV": {"rev-vdW-DF2": 0.36, "r²SCAN+rVV10": 0.43, "optB88-vdW": 0.32, "RPBE": 0.39, "range": "0.11 eV, 29% of their mean size (0.11 eV without RPBE)", "signs": "agree"}, "in_rev-vdW-DF2": {"bonded": "H to 1 Al and 1 Sc", "bonded_on_the_clean_face": "H to 2 Al and 1 Sc", "bonds_to_the_slab_Å": {"H1–Al(s)": [1.72], "H1–Sc(s)": [2.08]}, "bader_charge_e": -0.74, "work_function_eV": {"the_layer_alone": 4.1, "with_it": 4.13}, "wavenumbers_cm-1": "434 915 1311", "to_the_nearest_spectators_Å": ["H1–H(l) 2.53", "H1–H(l) 2.63", "H1–H(l) 2.73"], "structure_Å": "H1 0.00 0.00 1.26; Sc(s) 1.64 0.51 0.10; Al(s) -1.08 -0.53 0.03; H(l) 1.03 2.28 0.90; H(l) 2.27 -1.29 0.93; H(l) -2.72 -0.01 1.03"}, "notes": ["Some of the clean face's values are from a cell of another width."], "run_times": ["a search for a fragment's layers with the learned potential PET-MAD (160 atoms): 3,886 s on 16 vCPUs (AMD EPYC).", "anneals by molecular dynamics, and relaxations with a learned potential, and not DFT (133 atoms): 41 s on one shared H100.", "relaxations with a learned potential, and not DFT, 2 runs (133 to 134 atoms): 1 to 2 s each on one shared H100.", "rev-vdW-DF2 relaxation of a slab in our DFT code, 8 runs (133 to 134 atoms): 70 to 214 s each on 16 vCPUs (AMD EPYC, Intel Xeon).", "rev-vdW-DF2 single point on a slab in our DFT code, with a search for lower electronic states, 4 runs (133 to 134 atoms): 66 to 431 s each on 16 vCPUs (AMD EPYC, Intel Xeon).", "a search for a fragment's poses with the learned potential PET-MAD (113 atoms): 103 s on 16 vCPUs (Intel Xeon).", "a search for a fragment's poses among spectators with the learned potential PET-MAD (134 atoms): 246 s on 16 vCPUs (AMD EPYC).", "r²SCAN+rVV10 single point on a slab in our DFT code, with a search for lower electronic states, 2 runs (133 to 134 atoms): 100 to 105 s each on 16 vCPUs (AMD EPYC).", "optB88-vdW single point on a slab in our DFT code, with a search for lower electronic states, 2 runs (133 to 134 atoms): 32 to 41 s each on 16 vCPUs (AMD EPYC).", "RPBE single point on a slab in our DFT code, with a search for lower electronic states, 2 runs (133 to 134 atoms): 33 to 37 s each on 16 vCPUs (Intel Xeon).", "rev-vdW-DF2 force constants of an adsorbate by finite differences in our DFT code (134 atoms): 108 s on 16 vCPUs (AMD EPYC)."]}